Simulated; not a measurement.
{"step": "Ti(CH3)2(Cp)* → Ti(CH3)2* + (Cp)*", "abbreviations": {"Cp": "cyclopentadienyl, C5H5"}, "face": "Al₃Ti(110)", "about": "Part of a network of reactions for the thermal atomic layer deposition of Al3Ti on itself. The slab was cut from the crystal at rev-vdW-DF2's lattice (a = 3.833, c = 8.610 Å), and is 8.1 Å thick, with its lowest 57% of atoms held and Al outermost. In rev-vdW-DF2 it had the lowest surface energy of 23 endings of 9 low-index faces that aren't polar, each in its smallest cell, at chemical potentials midway between those of the film's equilibria with its two neighbouring solids. In rev-vdW-DF2's tests of this slab with Cl, CO and an adatom, a finer k-mesh than the energies' moved an energy of adsorption by up to 0.03 eV (1.9%), a wider cell (where the site was the same) by 0.007 eV (0.5%), and more held layers by 0.07 eV (4.5%), where the percentages are of those energies' mean size.", "method": "Plane-wave PAW DFT in our DFT code. rev-vdW-DF2 made the structures and vibrations, from starts that learned potentials proposed, and r²SCAN+rVV10, optB88-vdW and RPBE are single points on those structures. optB88-vdW is close kin to rev-vdW-DF2, so their agreement shows little, and RPBE has no dispersion, so it binds large fragments too weakly. A star marks what is adsorbed. Each fragment is alone in its cell on a clean face, where a film that grows is crowded and rough. Energies are electronic, with no zero-point energy unless they say so. The slab is Al66Ti18, with its lowest 48 atoms held, in a cell of 1.40 nm² by 25 Å, with a dipole correction. Its k-mesh is 2×2 shifted for structures and 3×3 shifted for energies, which are extrapolated from a Gaussian smearing of 0.2 eV. Each energy had a search for lower electronic states. rev-vdW-DF2's also tested for a magnet, and the other methods have spin only where it found one. Wavenumbers are with the slab held still, so by the reduced mass the stretch of a bond to one of its atoms is too low, by up to about half where that atom is much the lighter. Reactants and products are each at their lowest found, and apart, from runs that aren't among those timed here. Atoms count as bonded within 1.22 times the sum of their covalent radii plus 0.1 Å, and hollows of different stacking aren't told apart.", "search": "The learned potential PET-MAD began 32 scans, and refined the lowest. Another learned potential climbed from 32 copies of the lowest tops. DFT tried 1 of the lowest paths, and a lower one may exist. Moves between sites and conformers are taken to be faster than the step. One calculator jumped between all these structures, which is the likely cause of any warning on its trajectory's energy.", "known_errors": ["Against 15 barriers of small molecules on Ru, Rh, Ir and NiAl, derived from measurements (three are those of functionals that match molecular beams, one of them RPBE), the mean absolute error was 0.41 eV (46% of the mean size) in rev-vdW-DF2, 0.50 (55%) in r²SCAN+rVV10, 0.35 (39%) in optB88-vdW and 0.16 (18%) in RPBE. On average rev-vdW-DF2 put the 7 from the gas 0.56 eV (77%) too low, the 5 splittings on the surface 0.29 eV (31%) too low and the 3 recombinations 0.28 eV (22%) too high. In rev-vdW-DF2, 29 differences between them of over 0.2 eV (0.87 on average) were 58% off, and 86% had the right sign. So rev-vdW-DF2 missed our pass mark (0.2 eV and 25%, with differences under 50% off and 85% right in sign). RPBE met it. Trends between faces are barely tested. No measured case had a halogen, a precursor or a large ligand, or was on Mo or a silicide.", "In all 26 whole reactions that were checked against tabulated enthalpies (of metal halides, carbonyls and RuO₄), all four methods put the way from the gaseous precursor to the film too far uphill, by a mean 1.6 to 1.9 eV a molecule (47% to 57% of the mean size). Their spread doesn't show this error, and how it's shared among the steps is unknown.", "A random 162 steps were searched again on PET-MAD alone, about three times as hard and from another seed. In rev-vdW-DF2 its top was over 0.1 eV lower (about 14% of a typical barrier) in 24, and that much higher in 11. Only 10 of the lower ones were converged saddles that lead to the products, and those were at most 0.5 eV lower.", "As a test of the program alone, VASP made r²SCAN+rVV10 single points on the same structures for 1099 steps of smaller fragments without spin. Its barriers differed from our DFT code's by a mean 0.004 eV (0.6% of their mean size), and by at most 0.03."], "outcome": "On the lowest proposed path DFT couldn't converge this step's saddle, so the barrier is only an estimate, which may be too high or too low. The top is no stationary point: DFT relaxed it with its reacting coordinates held where PET-MAD's path was highest, and with springs on any other bond within the adsorbate that was about to part. Its distances from the slab were held too, as a first relaxation slid away from that point or was otherwise unsound. ", "reaction_energy_eV": {"rev-vdW-DF2": 0.53, "r²SCAN+rVV10": 0.73, "optB88-vdW": 0.53, "RPBE": 0.47, "range": "0.26 eV, 46% of their mean size (0.20 eV without RPBE)", "signs": "agree"}, "in_rev-vdW-DF2": {"apart": {"Ti(CH3)2(Cp)*": "Ti to 4 Al and 1 Ti; C to 1 Al (×2)", "Ti(CH3)2*": "Ti to 4 Al and 1 Ti; C to 1 Al (×2)", "(Cp)*": "C to 1 Al (×2)"}, "at_the_top": {"bonds_to_the_slab_Å": {"Ti1–Al(s)": [2.57, 2.6, 2.68], "Ti1–Ti(s)": [2.96], "C2–Al(s)": [2.25], "C6–Al(s)": [2.29], "C10–Al(s)": [2.52], "C12–Al(s)": [2.2], "C18–Al(s)": [2.27]}, "own_bonds_Å": {"Ti1–C2": 2.16, "Ti1–C6": 2.16, "C10–C12": 1.43, "C12–C14": 1.44, "C14–C16": 1.39, "C10–C18": 1.42, "C16–C18": 1.44}, "bader_charge_e": -1.3, "bader_charges_e": {"Ti1": 0.91, "C2": -0.7, "C6": -0.69, "C10": -0.15, "C12": -0.41, "C14": -0.07, "C16": -0.06, "C18": -0.33}, "work_function_eV": {"clean": 4.3, "with_it": 3.76}, "d_band_centre_of_the_bonded_atoms_when_clean_eV": 1.23, "largest_move_of_a_slab_atom_Å": 0.18, "wavenumbers_cm-1": "37 53 84 97 121 140 162 182 205 214 230 234 252 274 327 344 402 545 555 564 573 583 585 691 700 743 815 821 832 851 978 993 1041 1050 1099 1150 1156 1233 1322 1348 1349 1360 1375 1389 1395 1436 2764 2771 2867 2883 2978 2978 3099 3105 3122 3125 3141", "structure_Å": "Ti1 0.00 0.00 1.22; C2 -0.48 1.83 2.25; H3 -0.61 2.92 2.36; H4 -1.37 1.37 2.72; H5 0.43 1.60 2.86; C6 -0.11 -1.87 2.28; H7 0.89 -1.55 2.69; H8 -0.90 -1.49 2.96; H9 -0.10 -2.97 2.39; C10 -4.70 -3.07 2.19; H11 -4.88 -4.14 2.10; C12 -3.41 -2.44 2.21; H13 -2.50 -3.01 2.41; C14 -3.63 -1.05 2.51; H15 -2.86 -0.28 2.58; C16 -4.99 -0.82 2.60; H17 -5.47 0.15 2.74; C18 -5.68 -2.07 2.40; H19 -6.73 -2.26 2.61; Ti(s) -1.68 -0.04 -1.22; Al(s) 0.97 -0.03 -1.28; Al(s) -0.39 2.25 0.04; Al(s) -0.35 -2.29 0.05; Al(s) -5.84 -2.14 0.14; Al(s) -3.09 -2.22 0.05"}}, "doubts": ["Some of these results are doubtful; see the notes after them."], "notes_on_the_results": {"doubts": ["Ti(CH3)2(Cp)* has a moment in r²SCAN+rVV10 that differs from rev-vdW-DF2's by over 2 μB, so that energy may include the slab's own magnetism."]}, "run_times": ["a search for a fragment's poses with the learned potential PET-MAD (103 atoms): 787 s on 16 vCPUs (AMD EPYC).", "a search for a step's saddles with the learned potential PET-MAD (103 atoms): 2,403 s on 16 vCPUs (AMD EPYC).", "rev-vdW-DF2 search for a saddle and its ends in our DFT code, with the learned potential PET-MAD choosing the steps (103 atoms): 5,765 s on 16 vCPUs (Intel Xeon).", "rev-vdW-DF2 relaxation of a slab in our DFT code (84 atoms): 22 s on 16 vCPUs (AMD EPYC).", "rev-vdW-DF2 single point on a slab in our DFT code, with a search for lower electronic states, 3 runs (84 to 103 atoms): 16 to 228 s each on 16 vCPUs (AMD EPYC).", "r²SCAN+rVV10 single point on a slab in our DFT code, with a search for lower electronic states, 2 runs (84 to 103 atoms): 87 to 112 s each on 16 vCPUs (AMD EPYC).", "optB88-vdW single point on a slab in our DFT code, with a search for lower electronic states, 2 runs (84 to 103 atoms): 23 to 49 s each on 16 vCPUs (AMD EPYC).", "RPBE single point on a slab in our DFT code, with a search for lower electronic states, 2 runs (84 to 103 atoms): 21 to 36 s each on 16 vCPUs (AMD EPYC).", "searches for saddles and their ends with a learned potential, and not DFT (103 atoms): 26 s on one shared H100.", "rev-vdW-DF2 relaxation of a held top in our DFT code, with the learned potential PET-MAD choosing the steps (103 atoms): 55 s on 16 vCPUs (AMD EPYC).", "rev-vdW-DF2 force constants of an adsorbate by finite differences in our DFT code, 4 runs (103 atoms): 243 to 568 s each on 16 vCPUs (AMD EPYC, Intel Xeon)."]}